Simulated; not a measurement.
{"formula": "SiO2", "space_group": "P-1", "property": "surface energy and band edges", "of": {"face": "(0 1 -1)", "termination": "O, with Si2O at 1.53 Å beneath it as cut"}, "method": {"name": "r²SCAN on a slab", "program": "dft"}, "notes": ["The cut isn't flat, but goes round some atoms.", "The cut breaks 2.3 Si–O (1.61 Å) bonds per nm², for the two new faces together.", "The slab is bare and stoichiometric. A learned potential (PET-OMat) chose its cut and starting positions, from which r²SCAN relaxed it.", "The remaining notes are on the crystal's structure and ground state.", "The gap in r²SCAN is typically 20 to 30% too narrow, by our tests."], "caution": "Some of these results are doubtful; see the notes after them.", "values": {"surface_energy_J_per_m2": null, "ionisation_energy_eV": null, "electron_affinity_eV": null}, "structure": {"cell": {"a": 5.032, "b": 12.697, "c": 14.832, "alpha": 103.11, "beta": 91.11, "gamma": 100.7}, "sites": [["Si", "2i", 0.1125, 0.097, 0.1444], ["Si", "2i", 0.1384, 0.1469, 0.9427], ["Si", "2i", 0.2225, 0.5282, 0.3913], ["Si", "2i", 0.2284, 0.5822, 0.8704], ["Si", "2i", 0.2994, 0.7154, 0.0724], ["Si", "2i", 0.3289, 0.7824, 0.7717], ["Si", "2i", 0.341, 0.5578, 0.1988], ["Si", "2i", 0.3392, 0.6112, 0.5965], ["O", "2i", 0.0174, 0.7586, 0.0744], ["O", "2i", 0.0179, 0.0318, 0.8704], ["O", "2i", 0.0524, 0.8291, 0.7829], ["O", "2i", 0.0946, 0.4584, 0.1505], ["O", "2i", 0.0992, 0.5223, 0.6245], ["O", "2i", 0.1011, 0.1331, 0.0473], ["O", "2i", 0.2873, 0.6168, 0.49], ["O", "2i", 0.2972, 0.617, 0.9812], ["O", "2i", 0.3173, 0.5885, 0.3098], ["O", "2i", 0.3343, 0.6674, 0.1625], ["O", "2i", 0.331, 0.6876, 0.828], ["O", "2i", 0.3533, 0.7319, 0.6627], ["O", "2i", 0.3768, 0.427, 0.3903], ["O", "2i", 0.3778, 0.4828, 0.8253], ["O", "2i", 0.4203, 0.1178, 0.1867], ["O", "2i", 0.4558, 0.1826, 0.9276]], "relaxed_in": "r²SCAN", "starting_structure": "a calculated one from the Materials Project", "slab": {"atoms": 48, "thickness_A": 10.6, "surface_cell": {"a": 5.03, "b": 17.16, "gamma": 98.0}}}, "ground_state": {"method": "r²SCAN", "program": "dft", "energy_above_hull_meV_per_atom": 16, "magnetic_order": "none"}, "notes_on_the_results": {"notes": ["More than 3.5 Å below the face, neighbouring atoms move 0.6 Å against each other as the slab relaxes, so it may no longer be a piece of this crystal. So its figures are unreliable, and none is given as a value.", "The remaining notes are on the crystal's structure and ground state.", "The crystal lies 16 meV per atom above another structure of this formula, a measured one (COD 9005017) in space group P3_221."], "on_the_method": {"known_error": "None applies, since it gives no value."}}, "run_times": {"this_property": ["The learned potential PET-OMat, first guess at the structure, which DFT may not use (48 atoms): 20 s on 4 vCPUs (Intel Xeon).", "The learned potential PET-OMat, screening and relaxations of candidate slabs, 4 runs: from 4.0 min (at most 128 atoms, 1 face) to 17 min (at most 200 atoms, 6 faces) on 16 vCPUs, summing to 42 min.", "r²SCAN relaxation in a fixed cell, 7 runs (cell with vacuum): from 20 s (48 atoms, 8 k-points, 5 steps) to 2.7 min (96 atoms, 8 k-points, 7 steps) on 16 vCPUs, summing to 6.9 min.", "r²SCAN single point, 16 runs: from 9 s (48 atoms, 16 k-points) to 4.0 min (48 atoms, 264 k-points) on 16 vCPUs, summing to 12 min.", "r²SCAN single point with band energies, 5 runs: from 7 s (48 atoms, 8 k-points, bands at 1 k-point) to 1.9 min (96 atoms, 8 k-points, bands at 22 k-points, cell with vacuum) on 16 vCPUs, summing to 4.9 min.", "HSE06 single point (48 atoms, 8 k-points): 38 s on 32 vCPUs (Intel Xeon).", "HSE06 single point, 3 runs (48 atoms, 3 k-points, cell with vacuum): 26 to 34 s each on 16 vCPUs (AMD EPYC), summing to 93 s.", "Together these used 18 vCPU-hours.", "These runs were for 5 cuts of its faces together."]}}